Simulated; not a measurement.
{"formula": "CdS2O3·2H2O", "space_group": "P2_1/c", "property": "electric field gradients and quadrupole couplings", "method": {"name": "r²SCAN+rVV10", "program": "dft", "known_error": "In our tests on 74 crystals, 83 quadrupole couplings of various elements lay typically 10% from the measured ones, and within 25% four times in five, though small ones can be far off."}, "notes": ["The gradients are for atoms at rest. Vzz is the tensor's principal value of largest size. A coupling is the size of eQVzz/h, for the isotope's tabulated quadrupole moment Q (Stone, IAEA, INDC(NDS)-0833, 2021). A site's number counts its element's sites in the structure's order.", "Our tests had no ²H. Where water or a CH₃, NH₃ or NH₄ group turns, a measured coupling is an average, and can be far smaller.", "The remaining notes are on the crystal's structure and ground state.", "The gap in r²SCAN+rVV10 is typically 20 to 30% too narrow, by our tests."], "caution": "Some of these results are doubtful; see the notes after them.", "structure": {"cell": {"a": 5.598, "b": 7.082, "c": 14.014, "beta": 101.51}, "sites": [["Cd", "4e", 0.1286, 0.172, 0.181], ["H", "4e", 0.2472, 0.1649, 0.9818], ["H", "4e", 0.2221, 0.627, 0.4943], ["H", "4e", 0.326, 0.139, 0.5335], ["H", "4e", 0.3826, 0.6398, 0.4164], ["S", "4e", -0.008, 0.5298, 0.1669], ["S", "4e", 0.3039, 0.6818, 0.1601], ["O", "4e", 0.2146, 0.6312, 0.6214], ["O", "4e", 0.2274, 0.5894, 0.4274], ["O", "4e", 0.2979, 0.2274, 0.0444], ["O", "4e", 0.4256, 0.5844, 0.092], ["O", "4e", 0.4516, 0.6998, 0.2589]], "relaxed_in": "r²SCAN+rVV10", "starting_structure": "a measured one from the Crystallography Open Database"}, "values": {"sites": {"Cd": {"Vzz_1e21_V_per_m2": -5.22, "asymmetry": 0.17}, "H1": {"Vzz_1e21_V_per_m2": 3.77, "asymmetry": 0.11, "isotope": "2H", "quadrupole_coupling_size_MHz": 0.26, "highest_NQR_line_MHz": 0.202}, "H2": {"Vzz_1e21_V_per_m2": 3.46, "asymmetry": 0.11, "isotope": "2H", "quadrupole_coupling_size_MHz": 0.239, "highest_NQR_line_MHz": 0.186}, "H3": {"Vzz_1e21_V_per_m2": 3.65, "asymmetry": 0.09, "isotope": "2H", "quadrupole_coupling_size_MHz": 0.252, "highest_NQR_line_MHz": 0.195}, "H4": {"Vzz_1e21_V_per_m2": 3.52, "asymmetry": 0.09, "isotope": "2H", "quadrupole_coupling_size_MHz": 0.243, "highest_NQR_line_MHz": 0.188}, "S1": {"Vzz_1e21_V_per_m2": 21.6, "asymmetry": 0.42, "isotope": "33S", "quadrupole_coupling_size_MHz": 36.2, "highest_NQR_line_MHz": 18.6}, "S2": {"Vzz_1e21_V_per_m2": -1.36, "asymmetry": 0.34, "isotope": "33S", "quadrupole_coupling_size_MHz": 2.28, "highest_NQR_line_MHz": 1.16}, "O1": {"Vzz_1e21_V_per_m2": 13.3, "asymmetry": 0.09, "Vzz_axis": "towards a neighbouring S", "isotope": "17O", "quadrupole_coupling_size_MHz": 8.22, "highest_NQR_line_MHz": 2.46}, "O2": {"Vzz_1e21_V_per_m2": -12.2, "asymmetry": 0.82, "Vzz_axis": "at 86° to the line to its nearest atom, an H", "isotope": "17O", "quadrupole_coupling_size_MHz": 7.58, "highest_NQR_line_MHz": 2.06}, "O3": {"Vzz_1e21_V_per_m2": -13.1, "asymmetry": 0.79, "Vzz_axis": "at 87° to the line to its nearest atom, an H", "isotope": "17O", "quadrupole_coupling_size_MHz": 8.12, "highest_NQR_line_MHz": 2.22}, "O4": {"Vzz_1e21_V_per_m2": 12.6, "asymmetry": 0.19, "Vzz_axis": "towards a neighbouring S", "isotope": "17O", "quadrupole_coupling_size_MHz": 7.79, "highest_NQR_line_MHz": 2.32}, "O5": {"Vzz_1e21_V_per_m2": 13.3, "asymmetry": 0.22, "Vzz_axis": "towards a neighbouring S", "isotope": "17O", "quadrupole_coupling_size_MHz": 8.21, "highest_NQR_line_MHz": 2.44}}}, "ground_state": {"method": "r²SCAN+rVV10", "program": "dft", "energy_above_hull_meV_per_atom": 39, "magnetic_order": "none"}, "notes_on_the_results": {"notes": ["By Löwdin's projections, O1's p orbital along the axis of Vzz holds 1.46 electrons, and the two across it 1.79 each on average; O3's p orbital along the axis of Vzz holds 1.92 electrons, and the two across it 1.59 each on average; O5's p orbital along the axis of Vzz holds 1.46 electrons, and the two across it 1.79 each on average. These counts move charge from anions to cations, so they compare only between sites with like neighbours, and to about 0.03 electron. In our tests such counts followed large changes of a gradient, but not always those of about 10%.", "Where the asymmetry is near 1, Vzz's sign and axis say little."]}, "run_times": {"this_property": ["r²SCAN+rVV10 single point with electric field gradients (48 atoms, 84 k-points): 23 s on 16 vCPUs (AMD EPYC).", "r²SCAN+rVV10 single point (48 atoms, 84 k-points): 35 s on 16 vCPUs (AMD EPYC).", "Together these used 15 vCPU-minutes."]}}